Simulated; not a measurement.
{"material": "amorphous As₄₀Ge₁₁Te₄₉", "nominal_atomic_percent": {"As": 40.0, "Ge": 11.0, "Te": 49.0}, "how_its_cells_were_made": "A learned potential (a NEP) cooled 6 melts of about 100 atoms (starting temperature 1200 K) at 0.7 K/ps, under 0.3 GPa, and another, PET-MAD, annealed them. VASP, in r²SCAN+rVV10 without spin, then relaxed each glass's atoms and volume at 0 K. The melts were cooled under a load, which was chosen to bring six trial glasses near their measured densities. So fast a quench leaves more disorder than a real glass has, and the composition may really crystallise or unmix.", "cell": "Number 6 of 6. One cell's values scatter about the glass's.", "atoms_in_the_cell": {"As": 40, "Ge": 11, "Te": 49}, "structure": {"method": "A learned potential's quench, last relaxed in r²SCAN+rVV10 by our DFT code.", "cubic_cell_side_angstrom": 14.601, "positions_angstrom": {"As": [[13.54, 6.49, 13.83], [3.81, 2.67, 6.62], [6.47, 14.44, 12.04], [1.32, 3.93, 12.64], [7.14, 2.5, 0.23], [6.17, 7.48, 10.01], [3.74, 13.71, 7.06], [6.63, 12.63, 4.42], [9.14, 0.5, 9.29], [4.0, 6.25, 7.08], [2.76, 4.3, 8.15], [3.49, 2.75, 14.41], [11.13, 8.48, 9.14], [10.0, 5.26, 0.27], [4.62, 4.1, 9.83], [5.17, 12.58, 13.1], [3.53, 7.83, 3.1], [1.07, 14.16, 0.45], [11.03, 2.13, 5.02], [2.27, 2.13, 4.76], [9.82, 2.3, 2.88], [11.97, 2.75, 9.05], [12.05, 0.11, 0.71], [7.83, 0.56, 6.65], [5.57, 3.16, 13.03], [0.66, 4.98, 0.17], [13.66, 13.87, 13.6], [5.9, 2.12, 8.99], [10.25, 12.22, 12.74], [2.4, 11.83, 7.97], [4.25, 5.79, 1.87], [12.25, 3.36, 13.15], [6.33, 6.62, 0.81], [14.21, 2.08, 12.39], [2.03, 8.67, 1.27], [4.45, 10.5, 8.3], [5.99, 5.6, 8.41], [13.53, 11.83, 2.83], [2.81, 10.09, 11.51], [11.56, 5.67, 5.93]], "Ge": [[7.77, 4.69, 1.29], [4.28, 12.27, 5.11], [6.98, 11.74, 14.57], [14.48, 9.49, 2.51], [2.59, 6.49, 0.13], [10.57, 12.76, 0.52], [14.23, 2.88, 10.05], [8.55, 7.29, 6.55], [12.22, 10.76, 12.22], [1.91, 14.4, 5.56], [5.8, 5.62, 13.25]], "Te": [[2.88, 8.64, 9.27], [4.86, 4.64, 5.2], [14.13, 11.19, 13.95], [9.45, 5.01, 7.42], [4.53, 0.31, 10.31], [14.59, 3.23, 5.39], [11.59, 4.01, 1.99], [11.06, 11.06, 2.45], [1.27, 1.27, 8.8], [8.66, 10.2, 13.25], [7.82, 9.91, 4.01], [0.58, 1.9, 1.4], [1.93, 12.42, 10.59], [8.22, 13.68, 1.19], [13.29, 11.56, 9.93], [6.18, 0.75, 4.59], [0.18, 5.42, 10.76], [7.99, 13.03, 10.46], [14.32, 13.95, 6.93], [12.99, 7.28, 1.81], [5.57, 10.36, 1.76], [2.39, 12.94, 3.43], [13.71, 8.58, 8.59], [10.17, 14.37, 5.61], [10.49, 1.44, 13.65], [0.17, 8.7, 4.98], [6.81, 7.4, 4.57], [13.39, 1.33, 3.72], [3.09, 10.83, 0.3], [11.67, 0.37, 10.05], [3.94, 9.79, 5.83], [13.31, 11.54, 5.41], [7.81, 6.23, 11.72], [7.32, 12.56, 6.98], [3.62, 6.8, 12.4], [10.82, 8.19, 5.61], [1.48, 6.39, 3.9], [13.6, 5.91, 7.62], [7.69, 8.94, 8.45], [5.47, 10.43, 11.64], [8.08, 2.64, 10.52], [0.42, 8.31, 12.75], [8.19, 4.15, 3.79], [10.3, 7.76, 1.17], [2.66, 0.56, 13.1], [5.07, 1.79, 1.71], [11.22, 8.37, 11.83], [11.0, 4.22, 11.0], [10.76, 11.06, 8.79]]}}, "density": {"method": "The volume that VASP's r²SCAN+rVV10 gave after the learned potential's quench.", "known_error": "It was about 4% under the measured density in 32 chalcogenide glasses and films.", "g_per_cm3": 5.36}, "thermal_conductivity": {"method": "Calculated by the harmonic theory of Allen and Feldman, in r²SCAN+rVV10 without spin, by our plane-wave PAW DFT code. That relaxed the cell's atoms again at its volume, to 0.003 eV/Å, and found its force constants by perturbation theory, at 300 eV and Γ. They were interpolated to 4×4×4 wavevectors. The long-ranged forces of the Born charges are left out in this cell, where the filled and empty levels at that k-point, which may be a defect's, lie within 0.5 eV, and the levels there are smeared by 0.05 eV. A mode's diffusivity sums its couplings to the others by the heat flux, and we gave that sum's delta function a Gaussian's standard deviation of 0.32 meV, which is four spacings of the lower half of the modes. The modes have Bose–Einstein statistics, and the structure is frozen at every temperature. Anharmonicity, the long free paths of sound waves, any electrons' heat and a film's interfaces are left out.", "known_error": "It usually reads low, and it failed its check on changes. For about 35 chalcogenide glasses and films at room temperature, it gave a median of about 0.75 of the measured value, and 0.6 to 1.15 for eight in ten. Most bulk selenides read about 0.7, as did Ge₂Sb₂Te₅, the best-measured film, while one laboratory's films and two Te-rich glasses mostly read high. It followed the changes among bulk Ge–Ga–Se glasses, but among like tellurides it did worse than assuming none. Other temperatures are unchecked, and many such glasses soften or crystallise below 600 K.", "at_300_k_w_per_m_k": 0.143, "along_x_y_and_z_at_300_k_w_per_m_k": [0.153, 0.141, 0.134], "by_temperature_w_per_m_k": {"100 K": 0.134, "150 K": 0.139, "200 K": 0.141, "250 K": 0.142, "300 K": 0.143, "400 K": 0.143, "500 K": 0.144, "600 K": 0.144}}, "run_times": ["r²SCAN+rVV10 relaxation, perturbation theory and Allen–Feldman sums in our DFT code (100 atoms): 806 s on 16 vCPUs (AMD EPYC)."]}